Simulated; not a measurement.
{"material": "Si₀.₆₅₆₂₅Ge₀.₂₈₁₂₅Sn₀.₀₆₂₅/Si₀.₅Ge₀.₅ on Ge(110)", "family": "junctions of silicon, germanium and tin", "design": {"substrate": "Ge", "face": "110", "first": "Si0.65625Ge0.28125Sn0.0625", "second": "Si0.5Ge0.5"}, "junction": "Si₀.₆₅₆₂₅Ge₀.₂₈₁₂₅Sn₀.₀₆₂₅/Si₀.₅Ge₀.₅ on Ge(110)", "substrate": "Ge", "face": "110", "method": "VASP. Each layer is strained to the substrate's lattice and relaxed in r²SCAN+rVV10. Its band edges are HSE06's, plus the shift that spin–orbit coupling gives the valence edge in r²SCAN. A superlattice of the two, relaxed in r²SCAN, lines them up. An alloy's conduction edge is the centre of its lowest unfolded valley. Its valence edge comes from the centre of its cell's three top levels, split again by the standard three-band formula, with its parents' calculated splitting under this strain and the cell's own strength of spin–orbit coupling.", "check_against_measurements": {"summary": "Against 19 measured junctions on (001), the barrier for holes missed by 0.10 eV on average, which passed narrowly. Most were measured by only one laboratory each, 17 have pure silicon as one side, and only three differ in tin, by up to 10%. The four barriers for electrons all join silicon to alloys with at most 35% germanium, so those in germanium-rich or tin alloys are unchecked, as are junctions of germanium with its tin alloys, the (110) face and the gaps.", "properties": {"barrier for holes": {"bar": "met", "least_change_taken_as_resolved": "0.2 eV"}, "barrier for electrons": {"bar": "missed, with only four measured junctions against the six needed, though those were 0.05 eV off on average", "least_change_taken_as_resolved": "0.2 eV"}}}, "limits": "The atoms are at rest and the interfaces abrupt. Each layer is taken as coherent and uniform, whether or not it could be grown so. This method's gaps are mostly too small, by up to about 0.3 eV in cubic III–V compounds, 0.5 in cubic II–VI ones and 0.9 in ZnO, so it can close a narrow gap that is really open. Against the centre of the top levels in cells of 256 atoms, in r²SCAN without spin–orbit coupling, an alloy's valence edge was mostly within 0.04 eV, but up to 0.12 too low in alloys of very unlike anions, whose highest, partly localised level lay up to 0.18 above it. The small cell also mixes the valleys, so the conduction edge can lie 0.3 eV above the cell's lowest level, and is then uncertain by about 0.1.", "definition": "A barrier is the step in energy that a carrier meets in passing from the first layer into the second, as the mean of the superlattice's two interfaces. For electrons it is the second layer's conduction edge less the first's, and for holes the first layer's valence edge less the second's.", "barriers_eV": {"HSE06": {"electrons": 0.068, "holes": -0.06}, "HSE06 with spin–orbit coupling": {"electrons": 0.068, "holes": -0.056}}, "alignment_as_calculated": "of type II, with electrons in the first layer and holes in the second, whose edges lie 0.83 eV apart, though its smaller barrier is near enough to zero for the method's error to change the type", "first_layer": {"material": "Si0.65625Ge0.28125Sn0.0625", "cell": "one special quasirandom structure of 32 atoms", "unstrained_a_by_Vegards_law_A": 5.562, "mean_strain_in_plane_percent": 1.58, "strain_along_growth_axis_percent": -0.88, "mean_tensile_stress_in_plane_GPa": 3.3, "mean_bond_lengths_A": {"Ge–Ge": 2.466, "Ge–Sn": 2.593, "Si–Ge": 2.425, "Si–Si": 2.384, "Si–Sn": 2.558}, "band_gap_eV": {"HSE06": 0.906, "HSE06 with spin–orbit coupling": 0.882}, "HSE06_valleys_above_conduction_edge_eV": {"Δ": [0.0, 0.0, 0.02], "X": [0.08, 0.11, 0.03], "L": [0.31, 0.31, 0.54, 0.58], "Γ": [1.33]}, "splitting_of_top_two_valence_bands_from_its_parents_under_this_strain_eV": 0.16, "small_cells_own_highest_level_above_the_valence_edge_eV": 0.056, "structure_before_relaxing": {"cell_A": [[7.99, 0.0, 0.0], [0.0, 11.3, 0.0], [0.0, 0.0, 7.792]], "symbols": ["Si", "Si", "Si", "Si", "Si", "Si", "Si", "Ge", "Si", "Ge", "Sn", "Si", "Si", "Si", "Ge", "Ge", "Si", "Sn", "Si", "Si", "Si", "Si", "Si", "Ge", "Ge", "Si", "Si", "Si", "Si", "Ge", "Ge", "Ge"], "positions_A": [[0.0, 0.0, 0.974], [0.0, 1.412, 2.922], [1.998, 2.825, 2.922], [1.998, 4.238, 0.974], [0.0, 0.0, 4.87], [0.0, 1.412, 6.818], [1.998, 2.825, 6.818], [1.998, 4.238, 4.87], [0.0, 5.65, 0.974], [0.0, 7.062, 2.922], [1.998, 8.475, 2.922], [1.998, 9.888, 0.974], [0.0, 5.65, 4.87], [0.0, 7.062, 6.818], [1.998, 8.475, 6.818], [1.998, 9.888, 4.87], [3.995, 0.0, 0.974], [3.995, 1.412, 2.922], [5.993, 2.825, 2.922], [5.993, 4.238, 0.974], [3.995, 0.0, 4.87], [3.995, 1.412, 6.818], [5.993, 2.825, 6.818], [5.993, 4.238, 4.87], [3.995, 5.65, 0.974], [3.995, 7.062, 2.922], [5.993, 8.475, 2.922], [5.993, 9.888, 0.974], [3.995, 5.65, 4.87], [3.995, 7.062, 6.818], [5.993, 8.475, 6.818], [5.993, 9.888, 4.87]]}, "structure_after_relaxing": {"cell_A": [[7.99, 0.0, 0.0], [0.0, 11.3, 0.0], [0.0, 0.0, 7.797]], "symbols": ["Si", "Si", "Si", "Si", "Si", "Si", "Si", "Ge", "Si", "Ge", "Sn", "Si", "Si", "Si", "Ge", "Ge", "Si", "Sn", "Si", "Si", "Si", "Si", "Si", "Ge", "Ge", "Si", "Si", "Si", "Si", "Ge", "Ge", "Ge"], "positions_A": [[-0.019, 0.028, 0.963], [-0.002, 1.437, 2.912], [1.872, 2.89, 2.899], [1.951, 4.231, 0.959], [-0.02, 0.084, 4.882], [-0.02, 1.442, 6.833], [1.995, 2.792, 6.848], [1.978, 4.26, 4.888], [-0.017, 5.599, 0.917], [-0.111, 6.976, 2.908], [2.022, 8.472, 2.905], [1.977, 9.997, 0.872], [-0.019, 5.652, 4.924], [-0.004, 7.031, 6.834], [1.943, 8.459, 6.849], [1.972, 10.01, 4.976], [4.011, -0.076, 0.847], [3.992, 1.44, 2.906], [6.116, 2.889, 2.9], [6.043, 4.206, 0.94], [4.012, -0.015, 5.0], [4.016, 1.437, 6.841], [5.996, 2.786, 6.851], [6.016, 4.23, 4.912], [4.017, 5.565, 0.989], [4.114, 6.99, 2.935], [5.974, 8.468, 2.898], [6.007, 9.892, 0.977], [4.02, 5.625, 4.86], [3.994, 7.05, 6.812], [6.041, 8.448, 6.848], [6.013, 9.905, 4.868]]}}, "second_layer": {"material": "Si0.5Ge0.5", "cell": "one special quasirandom structure of 32 atoms", "unstrained_a_by_Vegards_law_A": 5.541, "mean_strain_in_plane_percent": 1.97, "strain_along_growth_axis_percent": -1.02, "mean_tensile_stress_in_plane_GPa": 4.0, "mean_bond_lengths_A": {"Ge–Ge": 2.465, "Si–Ge": 2.422, "Si–Si": 2.383}, "band_gap_eV": {"HSE06": 0.914, "HSE06 with spin–orbit coupling": 0.893}, "HSE06_valleys_above_conduction_edge_eV": {"Δ": [0.0, 0.0, 0.04], "X": [0.15, 0.15, 0.04], "L": [0.13, 0.13, 0.42, 0.42], "Γ": [1.02]}, "splitting_of_top_two_valence_bands_from_its_parents_under_this_strain_eV": 0.202, "small_cells_own_highest_level_above_the_valence_edge_eV": 0.019, "structure_before_relaxing": {"cell_A": [[7.99, 0.0, 0.0], [0.0, 11.3, 0.0], [0.0, 0.0, 7.745]], "symbols": ["Ge", "Si", "Ge", "Ge", "Ge", "Si", "Si", "Si", "Ge", "Ge", "Si", "Ge", "Ge", "Ge", "Ge", "Si", "Si", "Si", "Si", "Ge", "Si", "Si", "Ge", "Si", "Si", "Ge", "Ge", "Ge", "Si", "Ge", "Si", "Si"], "positions_A": [[0.0, 0.0, 0.968], [0.0, 1.412, 2.904], [1.998, 2.825, 2.904], [1.998, 4.238, 0.968], [0.0, 0.0, 4.841], [0.0, 1.412, 6.777], [1.998, 2.825, 6.777], [1.998, 4.238, 4.841], [0.0, 5.65, 0.968], [0.0, 7.062, 2.904], [1.998, 8.475, 2.904], [1.998, 9.888, 0.968], [0.0, 5.65, 4.841], [0.0, 7.062, 6.777], [1.998, 8.475, 6.777], [1.998, 9.888, 4.841], [3.995, 0.0, 0.968], [3.995, 1.412, 2.904], [5.993, 2.825, 2.904], [5.993, 4.238, 0.968], [3.995, 0.0, 4.841], [3.995, 1.412, 6.777], [5.993, 2.825, 6.777], [5.993, 4.238, 4.841], [3.995, 5.65, 0.968], [3.995, 7.062, 2.904], [5.993, 8.475, 2.904], [5.993, 9.888, 0.968], [3.995, 5.65, 4.841], [3.995, 7.062, 6.777], [5.993, 8.475, 6.777], [5.993, 9.888, 4.841]]}, "structure_after_relaxing": {"cell_A": [[7.99, 0.0, 0.0], [0.0, 11.3, 0.0], [0.0, 0.0, 7.756]], "symbols": ["Ge", "Si", "Ge", "Ge", "Ge", "Si", "Si", "Si", "Ge", "Ge", "Si", "Ge", "Ge", "Ge", "Ge", "Si", "Si", "Si", "Si", "Ge", "Si", "Si", "Ge", "Si", "Si", "Ge", "Ge", "Ge", "Si", "Ge", "Si", "Si"], "positions_A": [[0.0, 0.049, 0.969], [-0.029, 1.448, 2.926], [2.013, 2.787, 2.939], [2.029, 4.226, 0.938], [0.0, -0.012, 4.847], [0.029, 1.448, 6.769], [2.012, 2.79, 6.755], [2.029, 4.222, 4.875], [-0.0, 5.644, 0.969], [0.032, 7.102, 2.928], [2.015, 8.494, 2.939], [2.029, 9.922, 1.001], [-0.0, 5.583, 4.847], [-0.032, 7.102, 6.767], [2.015, 8.492, 6.756], [2.029, 9.917, 4.819], [3.995, 0.045, 0.969], [4.025, 1.395, 2.924], [5.978, 2.79, 2.94], [5.961, 4.226, 1.0], [3.995, -0.011, 4.847], [3.965, 1.395, 6.771], [5.977, 2.787, 6.756], [5.962, 4.222, 4.82], [3.995, 5.642, 0.969], [3.963, 7.043, 2.925], [5.975, 8.492, 2.939], [5.961, 9.922, 0.938], [3.995, 5.585, 4.847], [4.027, 7.043, 6.77], [5.975, 8.494, 6.755], [5.962, 9.917, 4.876]]}}, "superlattice_before_relaxing": {"cell_A": [[7.99, 0.0, 0.0], [0.0, 11.3, 0.0], [0.0, 0.0, 31.106]], "symbols": ["Si", "Si", "Si", "Si", "Si", "Si", "Si", "Ge", "Si", "Ge", "Sn", "Si", "Si", "Si", "Ge", "Ge", "Si", "Sn", "Si", "Si", "Si", "Si", "Si", "Ge", "Ge", "Si", "Si", "Si", "Si", "Ge", "Ge", "Ge", "Si", "Si", "Si", "Si", "Si", "Si", "Si", "Ge", "Si", "Ge", "Sn", "Si", "Si", "Si", "Ge", "Ge", "Si", "Sn", "Si", "Si", "Si", "Si", "Si", "Ge", "Ge", "Si", "Si", "Si", "Si", "Ge", "Ge", "Ge", "Ge", "Si", "Ge", "Ge", "Ge", "Si", "Si", "Si", "Ge", "Ge", "Si", "Ge", "Ge", "Ge", "Ge", "Si", "Si", "Si", "Si", "Ge", "Si", "Si", "Ge", "Si", "Si", "Ge", "Ge", "Ge", "Si", "Ge", "Si", "Si", "Ge", "Si", "Ge", "Ge", "Ge", "Si", "Si", "Si", "Ge", "Ge", "Si", "Ge", "Ge", "Ge", "Ge", "Si", "Si", "Si", "Si", "Ge", "Si", "Si", "Ge", "Si", "Si", "Ge", "Ge", "Ge", "Si", "Ge", "Si", "Si"], "positions_A": [[7.971, 0.028, 0.963], [7.988, 1.437, 2.912], [1.872, 2.89, 2.899], [1.951, 4.231, 0.959], [7.971, 0.084, 4.882], [7.97, 1.442, 6.833], [1.995, 2.792, 6.848], [1.978, 4.26, 4.888], [7.973, 5.599, 0.917], [7.88, 6.976, 2.908], [2.022, 8.472, 2.905], [1.977, 9.997, 0.872], [7.971, 5.652, 4.924], [7.987, 7.031, 6.834], [1.943, 8.459, 6.849], [1.972, 10.01, 4.976], [4.011, 11.224, 0.847], [3.992, 1.44, 2.906], [6.116, 2.889, 2.9], [6.043, 4.206, 0.94], [4.012, 11.285, 5.0], [4.016, 1.437, 6.841], [5.996, 2.786, 6.851], [6.016, 4.23, 4.912], [4.017, 5.565, 0.989], [4.114, 6.99, 2.935], [5.974, 8.468, 2.898], [6.007, 9.892, 0.977], [4.02, 5.625, 4.86], [3.994, 7.05, 6.812], [6.041, 8.448, 6.848], [6.013, 9.905, 4.868], [7.971, 0.028, 8.76], [7.988, 1.437, 10.709], [1.872, 2.89, 10.696], [1.951, 4.231, 8.756], [7.971, 0.084, 12.679], [7.97, 1.442, 14.63], [1.995, 2.792, 14.645], [1.978, 4.26, 12.685], [7.973, 5.599, 8.714], [7.88, 6.976, 10.705], [2.022, 8.472, 10.702], [1.977, 9.997, 8.669], [7.971, 5.652, 12.721], [7.987, 7.031, 14.631], [1.943, 8.459, 14.646], [1.972, 10.01, 12.773], [4.011, 11.224, 8.643], [3.992, 1.44, 10.703], [6.116, 2.889, 10.697], [6.043, 4.206, 8.737], [4.012, 11.285, 12.797], [4.016, 1.437, 14.638], [5.996, 2.786, 14.647], [6.016, 4.23, 12.709], [4.017, 5.565, 8.786], [4.114, 6.99, 10.732], [5.974, 8.468, 10.695], [6.007, 9.892, 8.774], [4.02, 5.625, 12.657], [3.994, 7.05, 14.609], [6.041, 8.448, 14.645], [6.013, 9.905, 12.665], [0.0, 0.049, 16.563], [7.962, 1.448, 18.52], [2.013, 2.787, 18.533], [2.029, 4.226, 16.532], [0.0, 11.288, 20.441], [0.029, 1.448, 22.362], [2.012, 2.79, 22.349], [2.029, 4.222, 20.469], [7.99, 5.644, 16.563], [0.032, 7.102, 18.521], [2.015, 8.494, 18.533], [2.029, 9.922, 16.594], [0.0, 5.583, 20.441], [7.959, 7.102, 22.361], [2.015, 8.492, 22.35], [2.029, 9.917, 20.413], [3.995, 0.045, 16.563], [4.025, 1.395, 18.518], [5.978, 2.79, 18.534], [5.961, 4.226, 16.594], [3.995, 11.289, 20.441], [3.965, 1.395, 22.365], [5.977, 2.787, 22.35], [5.962, 4.222, 20.413], [3.995, 5.642, 16.563], [3.963, 7.043, 18.519], [5.975, 8.492, 18.532], [5.961, 9.922, 16.532], [3.995, 5.585, 20.441], [4.027, 7.043, 22.364], [5.975, 8.494, 22.349], [5.962, 9.917, 20.47], [0.0, 0.049, 24.319], [7.962, 1.448, 26.276], [2.013, 2.787, 26.288], [2.029, 4.226, 24.288], [0.0, 11.288, 28.197], [0.029, 1.448, 30.118], [2.012, 2.79, 30.105], [2.029, 4.222, 28.225], [7.99, 5.644, 24.319], [0.032, 7.102, 26.277], [2.015, 8.494, 26.289], [2.029, 9.922, 24.35], [0.0, 5.583, 28.197], [7.959, 7.102, 30.117], [2.015, 8.492, 30.106], [2.029, 9.917, 28.169], [3.995, 0.045, 24.319], [4.025, 1.395, 26.274], [5.978, 2.79, 26.29], [5.961, 4.226, 24.35], [3.995, 11.289, 28.197], [3.965, 1.395, 30.121], [5.977, 2.787, 30.106], [5.962, 4.222, 28.169], [3.995, 5.642, 24.319], [3.963, 7.043, 26.275], [5.975, 8.492, 26.288], [5.961, 9.922, 24.288], [3.995, 5.585, 28.197], [4.027, 7.043, 30.12], [5.975, 8.494, 30.105], [5.962, 9.917, 28.225]]}, "superlattice_after_relaxing": {"cell_A": [[7.99, 0.0, 0.0], [0.0, 11.3, 0.0], [0.0, 0.0, 31.106]], "symbols": ["Si", "Si", "Si", "Si", "Si", "Si", "Si", "Ge", "Si", "Ge", "Sn", "Si", "Si", "Si", "Ge", "Ge", "Si", "Sn", "Si", "Si", "Si", "Si", "Si", "Ge", "Ge", "Si", "Si", "Si", "Si", "Ge", "Ge", "Ge", "Si", "Si", "Si", "Si", "Si", "Si", "Si", "Ge", "Si", "Ge", "Sn", "Si", "Si", "Si", "Ge", "Ge", "Si", "Sn", "Si", "Si", "Si", "Si", "Si", "Ge", "Ge", "Si", "Si", "Si", "Si", "Ge", "Ge", "Ge", "Ge", "Si", "Ge", "Ge", "Ge", "Si", "Si", "Si", "Ge", "Ge", "Si", "Ge", "Ge", "Ge", "Ge", "Si", "Si", "Si", "Si", "Ge", "Si", "Si", "Ge", "Si", "Si", "Ge", "Ge", "Ge", "Si", "Ge", "Si", "Si", "Ge", "Si", "Ge", "Ge", "Ge", "Si", "Si", "Si", "Ge", "Ge", "Si", "Ge", "Ge", "Ge", "Ge", "Si", "Si", "Si", "Si", "Ge", "Si", "Si", "Ge", "Si", "Si", "Ge", "Ge", "Ge", "Si", "Ge", "Si", "Si"], "positions_A": [[7.971, 0.022, 0.968], [7.989, 1.435, 2.912], [1.869, 2.894, 2.895], [1.952, 4.244, 0.966], [7.971, 0.089, 4.88], [7.971, 1.445, 6.828], [1.995, 2.793, 6.84], [1.977, 4.261, 4.884], [7.968, 5.608, 0.951], [7.877, 6.982, 2.928], [2.021, 8.476, 2.874], [1.981, 10.001, 0.83], [7.971, 5.655, 4.934], [7.986, 7.035, 6.835], [1.944, 8.464, 6.842], [1.972, 10.013, 4.958], [4.012, 11.223, 0.816], [3.992, 1.445, 2.88], [6.118, 2.888, 2.902], [6.041, 4.219, 0.959], [4.011, 11.292, 4.985], [4.015, 1.439, 6.837], [5.996, 2.786, 6.848], [6.016, 4.231, 4.913], [4.021, 5.58, 1.006], [4.114, 6.999, 2.945], [5.972, 8.473, 2.889], [6.002, 9.879, 0.948], [4.02, 5.626, 4.862], [3.995, 7.053, 6.808], [6.04, 8.454, 6.835], [6.012, 9.913, 4.855], [7.972, 0.029, 8.748], [7.99, 1.434, 10.692], [1.868, 2.891, 10.674], [1.951, 4.233, 8.741], [7.968, 0.087, 12.664], [7.982, 1.47, 14.586], [2.007, 2.79, 14.573], [1.978, 4.274, 12.646], [7.973, 5.601, 8.708], [7.877, 6.982, 10.691], [2.022, 8.478, 10.716], [1.978, 9.999, 8.67], [7.968, 5.663, 12.704], [7.987, 7.055, 14.6], [1.967, 8.454, 14.672], [1.973, 10.015, 12.802], [4.01, 11.231, 8.648], [3.991, 1.441, 10.722], [6.119, 2.885, 10.687], [6.042, 4.207, 8.732], [4.015, 11.279, 12.824], [4.006, 1.435, 14.667], [5.986, 2.788, 14.63], [6.017, 4.229, 12.693], [4.016, 5.568, 8.779], [4.115, 6.997, 10.721], [5.973, 8.474, 10.674], [6.006, 9.899, 8.759], [4.024, 5.62, 12.633], [3.997, 7.026, 14.592], [6.022, 8.449, 14.612], [6.011, 9.907, 12.643], [0.004, 0.058, 16.554], [7.962, 1.449, 18.518], [2.014, 2.782, 18.538], [2.027, 4.209, 16.526], [-0.0, 11.285, 20.442], [0.029, 1.444, 22.367], [2.013, 2.786, 22.357], [2.03, 4.218, 20.474], [7.995, 5.634, 16.529], [0.033, 7.096, 18.502], [2.016, 8.49, 18.557], [2.027, 9.921, 16.632], [-0.0, 5.581, 20.433], [7.959, 7.097, 22.362], [2.014, 8.489, 22.357], [2.03, 9.914, 20.429], [3.994, 0.051, 16.593], [4.026, 1.39, 18.542], [5.978, 2.787, 18.532], [5.964, 4.211, 16.575], [3.996, 11.284, 20.456], [3.966, 1.392, 22.369], [5.978, 2.785, 22.352], [5.962, 4.218, 20.413], [3.991, 5.624, 16.548], [3.963, 7.034, 18.509], [5.976, 8.488, 18.543], [5.966, 9.94, 16.563], [3.996, 5.582, 20.44], [4.028, 7.039, 22.368], [5.976, 8.491, 22.363], [5.961, 9.912, 20.483], [-0.001, 0.049, 24.33], [7.96, 1.45, 26.291], [2.016, 2.785, 26.31], [2.029, 4.221, 24.303], [0.002, 11.289, 28.212], [0.017, 1.424, 30.162], [2.001, 2.79, 30.175], [2.029, 4.206, 28.265], [7.99, 5.641, 24.326], [0.033, 7.097, 26.29], [2.015, 8.491, 26.277], [2.029, 9.922, 24.348], [0.003, 5.573, 28.214], [7.958, 7.074, 30.151], [1.99, 8.496, 30.077], [2.028, 9.915, 28.144], [3.996, 0.042, 24.316], [4.027, 1.391, 26.261], [5.975, 2.789, 26.299], [5.961, 4.222, 24.356], [3.994, 11.296, 28.176], [3.978, 1.401, 30.091], [5.989, 2.788, 30.125], [5.961, 4.22, 28.184], [3.996, 5.636, 24.326], [3.96, 7.035, 26.285], [5.974, 8.488, 26.309], [5.961, 9.918, 24.304], [3.991, 5.587, 28.222], [4.024, 7.064, 30.137], [5.996, 8.493, 30.138], [5.963, 9.919, 28.248]]}, "run_times": ["r²SCAN+rVV10 relaxation of a strained layer in VASP, 2 runs (32 atoms): 924 to 1,546 s each on 16 vCPUs (AMD EPYC, Intel Xeon).", "r²SCAN and HSE06 levels of a strained layer in VASP, 2 runs (32 atoms): 1,316 to 1,783 s each on 16 vCPUs (AMD EPYC, Intel Xeon).", "r²SCAN levels of a strained layer, without and with spin–orbit coupling, in VASP, 2 runs (32 atoms): 378 to 646 s each on 16 vCPUs (AMD EPYC).", "r²SCAN relaxation of the superlattice in VASP (128 atoms): 2,263 s on 60 vCPUs (Intel Xeon)."]}